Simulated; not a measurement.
{"step": "SiOC(CH3)(CHC(CH3)(O))* → acac* + Si*", "abbreviations": {"acac": "acetylacetonate, C5H7O2"}, "face": "PtSi(011)", "about": "Part of a network of reactions for the thermal atomic layer deposition of PtSi on itself. The slab was cut from the crystal at rev-vdW-DF2's lattice (a = 5.657, b = 3.626, c = 5.967 Å), and is 8.2 Å thick, with its lowest 50% of atoms held and Si outermost. In rev-vdW-DF2 it had the lowest surface energy of 37 endings of 9 low-index faces that aren't polar, each in its smallest cell, at chemical potentials midway between those of the film's equilibria with its two neighbouring solids. In rev-vdW-DF2's tests of this slab with Cl, CO and an adatom, a finer k-mesh than the energies' moved an energy of adsorption by up to 0.02 eV (1.4%), and more held layers by 0.11 eV (9.7%), where the percentages are of those energies' mean size.", "method": "Plane-wave PAW DFT in our DFT code. rev-vdW-DF2 made the structures and vibrations, from starts that learned potentials proposed, and r²SCAN+rVV10, optB88-vdW and RPBE are single points on those structures. optB88-vdW is close kin to rev-vdW-DF2, so their agreement shows little, and RPBE has no dispersion, so it binds large fragments too weakly. A star marks what is adsorbed. Each fragment is alone in its cell on a clean face, where a film that grows is crowded and rough. Energies are electronic, with no zero-point energy unless they say so. The slab is Pt48Si48, with its lowest 48 atoms held, in a cell of 1.58 nm² by 25 Å, with a dipole correction. Its k-mesh is 2×2 shifted for structures and 2×2 shifted for energies, which are extrapolated from a Gaussian smearing of 0.2 eV. Each energy had a search for lower electronic states. rev-vdW-DF2's also tested for a magnet, and the other methods have spin only where it found one. Wavenumbers are with the slab held still, so by the reduced mass the stretch of a bond to one of its atoms is too low, by up to about half where that atom is much the lighter. Reactants and products are each at their lowest found, and apart, from runs that aren't among those timed here. Atoms count as bonded within 1.22 times the sum of their covalent radii plus 0.1 Å, and hollows of different stacking aren't told apart.", "search": "The learned potential PET-MAD began 18 scans and 40 guesses with the bonds half made, and refined the lowest, which it also tried at 24 other places. Another learned potential climbed from 32 copies of the lowest tops. DFT tried 3 of the lowest paths, and a lower one may exist. Moves between sites and conformers are taken to be faster than the step. One calculator jumped between all these structures, which is the likely cause of any warning on its trajectory's energy.", "known_errors": ["Against 15 barriers of small molecules on Ru, Rh, Ir and NiAl, derived from measurements (three are those of functionals that match molecular beams, one of them RPBE), the mean absolute error was 0.41 eV (46% of the mean size) in rev-vdW-DF2, 0.50 (55%) in r²SCAN+rVV10, 0.35 (39%) in optB88-vdW and 0.16 (18%) in RPBE. On average rev-vdW-DF2 put the 7 from the gas 0.56 eV (77%) too low, the 5 splittings on the surface 0.29 eV (31%) too low and the 3 recombinations 0.28 eV (22%) too high. In rev-vdW-DF2, 29 differences between them of over 0.2 eV (0.87 on average) were 58% off, and 86% had the right sign. So rev-vdW-DF2 missed our pass mark (0.2 eV and 25%, with differences under 50% off and 85% right in sign). RPBE met it. Trends between faces are barely tested. No measured case had a halogen, a precursor or a large ligand, or was on Mo or a silicide.", "A random 162 steps were searched again on PET-MAD alone, about three times as hard and from another seed. In rev-vdW-DF2 its top was over 0.1 eV lower (about 14% of a typical barrier) in 24, and that much higher in 11. Only 10 of the lower ones were converged saddles that lead to the products, and those were at most 0.5 eV lower.", "As a test of the program alone, VASP made r²SCAN+rVV10 single points on the same structures for 1099 steps of smaller fragments without spin. Its barriers differed from our DFT code's by a mean 0.004 eV (0.6% of their mean size), and by at most 0.03."], "outcome": "The top is a saddle that was converged on DFT's forces, with a negative curvature along its mode. DFT relaxations from its two sides gave the structures before and after it. Those could stop at 0.05 eV/Å, so either may be a shelf and no true minimum.", "top_above_the_reactants_eV": {"r²SCAN+rVV10": 1.44, "optB88-vdW": 1.39, "RPBE": 1.37}, "reaction_energy_eV": {"rev-vdW-DF2": 0.41, "r²SCAN+rVV10": 0.29, "optB88-vdW": 0.42, "RPBE": 0.14, "range": "0.28 eV, 89% of their mean size (0.13 eV without RPBE)", "signs": "agree"}, "rates": {"about": "By transition-state theory, at kT/h over the highest in free energy of the top and the two sides, with no tunnelling, diffusion or count of equivalent paths. Where two fragments meet, a constant is per site, and is to be multiplied by both coverages. The adsorbate's atoms vibrate harmonically on a rigid slab, with imaginary modes and those under 50 cm⁻¹ raised to that, which understates the entropy of what is loosely bound.", "°C": [200, 300, 400], "forward": {"rev-vdW-DF2_zero_point_change_to_the_top_eV": -0.08, "rev-vdW-DF2_prefactor_over_the_top_at_300_°C_per_s": "3.1e+13", "log10_rate_constant_per_s": {"rev-vdW-DF2": [-0.1, 2.4, 4.1], "r²SCAN+rVV10": [-1.0, 1.6, 3.4], "optB88-vdW": [-0.6, 2.0, 3.8], "RPBE": [-0.4, 2.1, 3.9], "range": [0.9, 0.8, 0.7], "range_without_RPBE": [0.9, 0.8, 0.7]}}, "backward": {"rev-vdW-DF2_zero_point_change_to_the_top_eV": -0.04, "rev-vdW-DF2_prefactor_over_the_top_at_300_°C_per_s": "1.2e+12", "log10_rate_constant_per_s": {"rev-vdW-DF2": [2.5, 4.2, 5.4], "r²SCAN+rVV10": [0.3, 2.4, 3.8], "optB88-vdW": [2.2, 3.9, 5.2], "RPBE": [-0.6, 1.6, 3.2], "range": [3.1, 2.6, 2.2], "range_without_RPBE": [2.2, 1.8, 1.6]}}}, "in_rev-vdW-DF2": {"apart": {"SiOC(CH3)(CHC(CH3)(O))*": "O to 1 Si; C to 1 Si; Si to 2 Pt and 1 Si", "acac*": "O to 1 Si (×2)", "Si*": "Si to 1 Pt and 2 Si"}, "along_the_path": {"before": {"eV_against_the_top_on_the_structures_mesh": -0.08, "parting_O14–Si15_Å": 1.79, "bonded": "O to 1 Si; C to 1 Si; Si to 1 Pt and 2 Si"}, "top": {"eV_against_the_top_on_the_structures_mesh": 0.0, "parting_O14–Si15_Å": 2.19, "bonded": "O to 1 Si; C to 1 Si; Si to 1 Pt and 2 Si"}, "after": {"eV_against_the_top_on_the_structures_mesh": -0.11, "parting_O14–Si15_Å": 3.1, "bonded": "O to 1 Si; C to 1 Si; Si to 1 Pt and 2 Si"}}, "at_the_top": {"bonds_to_the_slab_Å": {"O6–Si(s)": [1.78], "C7–Si(s)": [2.05], "Si15–Si(s)": [2.43, 2.55], "Si15–Pt(s)": [2.5]}, "own_bonds_Å": {"C1–C5": 1.49, "C5–O6": 1.34, "C5–C7": 1.46, "C7–C9": 1.49, "C9–C10": 1.49, "C9–O14": 1.26, "O14–Si15": 2.19}, "bader_charge_e": -0.52, "bader_charges_e": {"C1": 0.03, "C5": 0.6, "O6": -1.32, "C7": -0.45, "C9": 0.85, "C10": -0.0, "O14": -1.18, "Si15": 0.62}, "work_function_eV": {"clean": 5.07, "with_it": 4.3}, "d_band_centre_of_the_bonded_atoms_when_clean_eV": -3.28, "largest_move_of_a_slab_atom_Å": 0.18, "wavenumbers_cm-1": "112i 75 86 110 115 132 144 149 180 208 222 245 265 318 356 419 472 518 556 575 781 862 883 955 970 979 992 1146 1216 1254 1335 1344 1347 1385 1398 1406 1415 1469 2889 2920 2983 2996 3007 3034 3060", "structure_Å": "C1 0.00 0.00 2.44; H2 0.97 0.17 1.96; H3 0.12 0.19 3.52; H4 -0.29 -1.05 2.31; C5 -1.04 0.93 1.91; O6 -0.65 2.18 1.61; C7 -2.43 0.53 1.85; H8 -2.59 -0.48 2.26; C9 -3.65 1.36 2.04; C10 -3.56 2.81 2.37; H11 -4.53 3.30 2.26; H12 -2.80 3.32 1.76; H13 -3.23 2.90 3.42; O14 -4.76 0.76 2.00; Si15 -6.83 1.09 1.33; Si(s) -0.15 2.54 -0.06; Si(s) -2.46 0.09 -0.15; Pt(s) -6.50 0.87 -1.14; Si(s) -7.34 3.06 0.00; Si(s) -8.50 -0.37 0.07"}}, "run_times": ["a search for a fragment's poses with the learned potential PET-MAD (111 atoms): 951 s on 16 vCPUs (AMD EPYC).", "a search for a step's saddles with the learned potential PET-MAD (111 atoms): 986 s on 16 vCPUs (AMD EPYC).", "rev-vdW-DF2 search for a saddle and its ends in our DFT code, with the learned potential PET-MAD choosing the steps, 2 runs (111 atoms): 413 to 3,489 s each on 16 vCPUs (AMD EPYC, Intel Xeon).", "rev-vdW-DF2 relaxation of a slab in our DFT code (96 atoms): 43 s on 16 vCPUs (AMD EPYC).", "rev-vdW-DF2 single point on a slab in our DFT code, with a search for lower electronic states, 3 runs (96 to 111 atoms): 25 to 295 s each on 16 vCPUs (AMD EPYC).", "r²SCAN+rVV10 single point on a slab in our DFT code, with a search for lower electronic states, 2 runs (96 to 111 atoms): 137 to 174 s each on 16 vCPUs (AMD EPYC).", "optB88-vdW single point on a slab in our DFT code, with a search for lower electronic states, 2 runs (96 to 111 atoms): 42 to 52 s each on 16 vCPUs (AMD EPYC).", "RPBE single point on a slab in our DFT code, with a search for lower electronic states, 2 runs (96 to 111 atoms): 25 to 69 s each on 16 vCPUs (AMD EPYC, Intel Xeon).", "searches for saddles and their ends with a learned potential, and not DFT (111 atoms): 30 s on one shared H100.", "rev-vdW-DF2 force constants of an adsorbate by finite differences in our DFT code, 3 runs (111 atoms): 654 to 1,830 s each on 16 vCPUs (AMD EPYC, Intel Xeon)."]}